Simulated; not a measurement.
{"formula": "Li2Fe3SnO8", "space_group": "Cc", "property": "phonon spectrum", "method": {"name": "harmonic phonons by finite displacements in r²SCAN+U", "program": "The DFT code for the forces and phonopy 4.13 for the interpolation, with our own scripts for the force constants and sums", "known_error": "In our tests of r²SCAN on magnetic insulators, mostly with a U, the highest optical frequency at Γ, without any longitudinal shift, was typically 1% from the measured one and at worst 35% (17 crystals), and the entropy, which lacks the spins' part, up to 22% too low (4)."}, "notes": ["The force constants are from frozen waves at 6 distinct wavevectors, on a superlattice that is at least 11 Å across.", "The sums over the modes are given whether or not the crystal survives to each temperature, and leave out anharmonicity, thermal expansion and the spins' part.", "The forces are those of its calculated ferrimagnetic order at 0 K.", "An instability between the calculated wavevectors could be missed, as could a weak one to a uniform strain.", "The Debye temperature is that of a Debye spectrum with the same mean frequency, and can lie far from the usual one, which rests on the sound waves.", "The dispersion's lines are in the reciprocal axes of the conventional cell, and run from Γ up to the wave that doubles the primitive cell. A point with * is interpolated, which is least sure for the lowest branches, and can make a real mode imaginary. Without the LO–TO splitting, its longitudinal modes may be too low at ζ = 0, and any interpolated point is less sure.", "Wavevectors q are in the reciprocal axes of the conventional cell. After ≡ comes the shortest equivalent one.", "The values leave out spin–orbit coupling.", "The remaining notes are on the crystal's structure and ground state.", "In our tests on oxides, the gap in r²SCAN with a U missed measured ones by 0.5 eV on average, and was about as often too wide as too narrow.", "r²SCAN+U can choose the wrong magnetic order, or give one to a crystal that really has none."], "caution": "Some of these results are doubtful; see the notes after them.", "structure": {"cell": {"a": 5.966, "b": 10.189, "c": 9.651, "beta": 91.05}, "sites": [["Li", "4a", 0, 0.0032, 0], ["Li", "4a", 0.0012, 0.3344, 0.5982], ["Fe", "4a", 0.0046, 0.1691, 0.2811], ["Fe", "4a", 0.2471, 0.4163, 0.2775], ["Fe", "4a", 0.256, 0.0855, 0.7776], ["Sn", "4a", 0.0069, 0.3308, 0.0029], ["O", "4a", 0.0048, 0.3231, 0.3851], ["O", "4a", 0.0061, 0.1614, 0.8915], ["O", "4a", 0.2325, 0.2589, 0.1524], ["O", "4a", 0.2368, 0.0846, 0.3952], ["O", "4a", 0.2546, 0.4221, 0.8967], ["O", "4a", 0.2869, 0.2493, 0.6571], ["O", "4a", 0.4935, 0.0185, 0.6513], ["O", "4a", 0.4998, 0.4906, 0.6871]], "relaxed_in": "r²SCAN+U (U = 2.5 eV on Fe)", "starting_structure": "a calculated one from the Materials Project"}, "values": {"has_imaginary_modes": false, "highest_frequency_cm-1": 723, "optical_frequencies_at_gamma_cm-1": [96, 97, 114, 119, 138, 144, 154, 157, 166, 174, 186, 192, 205, 212, 228, 234, 242, 242, 253, 257, 265, 282, 291, 300, 305, 307, 312, 317, 326, 331, 332, 336, 348, 353, 358, 361, 370, 371, 373, 378, 385, 394, 394, 403, 408, 409, 416, 419, 420, 426, 429, 432, 446, 446, 453, 457, 461, 478, 481, 482, 490, 491, 502, 512, 515, 516, 524, 537, 548, 558, 574, 576, 579, 593, 595, 606, 607, 654, 676, 713, 723], "frequencies_at_zone_boundary_cm-1": {"q = (0, 0, 1/2)": [58, 58, 59, 59, 115, 115, 120, 120, 149, 149, 160, 160, 175, 175, 191, 191, 224, 224, 239, 239, 246, 246, 264, 264, 290, 290, 296, 296, 312, 312, 325, 325, 334, 334, 349, 349, 353, 353, 367, 367, 375, 375, 388, 388, 393, 393, 400, 400, 412, 412, 419, 419, 429, 429, 435, 435, 454, 454, 462, 462, 472, 472, 488, 488, 499, 499, 514, 514, 526, 526, 542, 542, 569, 569, 582, 582, 593, 593, 605, 605, 670, 670, 718, 718], "q = (1, 0, 0) ≡ (0, 1, 0)": [80, 101, 109, 116, 121, 131, 131, 147, 162, 166, 174, 181, 191, 198, 204, 214, 215, 224, 235, 238, 246, 265, 266, 267, 275, 285, 296, 298, 307, 314, 320, 323, 331, 339, 344, 350, 355, 357, 361, 372, 379, 383, 392, 395, 400, 404, 405, 407, 412, 413, 419, 420, 421, 426, 435, 443, 453, 455, 464, 466, 475, 483, 491, 497, 500, 503, 509, 520, 525, 526, 536, 548, 567, 570, 585, 588, 589, 604, 631, 636, 658, 670, 706, 716], "q = (1, 0, 1/2) ≡ (0, 1, 1/2)": [92, 92, 109, 109, 126, 126, 142, 142, 156, 156, 187, 187, 199, 199, 207, 207, 217, 217, 233, 233, 254, 254, 270, 270, 282, 282, 294, 294, 308, 308, 326, 326, 335, 335, 350, 350, 359, 359, 367, 367, 381, 381, 388, 388, 396, 396, 408, 408, 413, 413, 420, 420, 425, 425, 440, 440, 451, 451, 462, 462, 484, 484, 496, 496, 500, 500, 516, 516, 526, 526, 537, 537, 569, 569, 586, 586, 598, 598, 631, 631, 665, 665, 712, 712], "q = (1/2, 1/2, 0)": [94, 103, 112, 115, 123, 127, 139, 150, 151, 165, 181, 189, 191, 200, 205, 216, 219, 225, 232, 237, 250, 259, 261, 272, 275, 292, 296, 302, 311, 315, 320, 330, 333, 337, 343, 352, 361, 366, 367, 379, 382, 383, 385, 390, 394, 397, 400, 408, 410, 418, 420, 423, 429, 431, 434, 435, 439, 449, 458, 466, 471, 484, 488, 492, 499, 508, 512, 515, 519, 533, 542, 551, 561, 581, 582, 587, 590, 605, 612, 630, 660, 664, 706, 719], "q = (1/2, 1/2, 1/2)": [100, 102, 105, 106, 127, 131, 131, 136, 171, 174, 179, 190, 197, 200, 204, 207, 219, 225, 232, 237, 242, 259, 263, 273, 284, 287, 291, 298, 316, 318, 324, 331, 334, 338, 345, 353, 357, 361, 369, 374, 378, 384, 387, 391, 398, 400, 403, 403, 412, 414, 421, 422, 427, 430, 434, 438, 443, 450, 461, 462, 471, 480, 488, 493, 501, 503, 511, 514, 524, 530, 545, 549, 562, 580, 580, 589, 592, 603, 614, 630, 659, 665, 712, 713]}, "dispersion_cm-1": {"(ζ, 0, 0)": {"ζ = 0": [0, 0, 0, 96, 97, 114, 119, 138, 144, 154, 157, 166, 174, 186, 192, 205, 212, 228, 234, 242, 242, 253, 257, 265, 282, 291, 300, 305, 307, 312, 317, 326, 331, 332, 336, 348, 353, 358, 361, 370, 371, 373, 378, 385, 393, 394, 403, 408, 409, 416, 419, 420, 426, 429, 432, 446, 446, 453, 457, 461, 478, 481, 482, 490, 491, 502, 512, 515, 516, 524, 537, 548, 558, 574, 576, 579, 593, 595, 606, 607, 654, 676, 713, 723], "ζ = 1/2*": [93, 101, 120, 123, 130, 143, 146, 147, 158, 163, 169, 178, 181, 198, 199, 209, 219, 225, 226, 241, 252, 256, 268, 269, 286, 288, 293, 306, 316, 317, 325, 326, 332, 339, 345, 350, 358, 361, 371, 372, 380, 384, 389, 394, 397, 398, 404, 409, 410, 414, 416, 420, 428, 431, 436, 438, 448, 449, 456, 460, 468, 479, 489, 494, 499, 505, 509, 514, 529, 534, 539, 544, 567, 570, 586, 590, 596, 596, 619, 625, 664, 666, 706, 719], "ζ = 1": [80, 101, 109, 116, 121, 131, 131, 147, 162, 166, 174, 181, 191, 198, 204, 214, 215, 224, 235, 238, 246, 265, 266, 267, 275, 285, 296, 298, 307, 314, 320, 323, 331, 339, 344, 350, 355, 357, 361, 372, 379, 383, 392, 395, 400, 404, 405, 407, 412, 413, 419, 420, 421, 426, 435, 443, 453, 455, 464, 466, 475, 483, 491, 497, 500, 503, 509, 520, 525, 526, 536, 548, 567, 570, 585, 588, 589, 604, 631, 636, 658, 670, 706, 716]}, "(0, ζ, 0)": {"ζ = 0": [0, 0, 0, 96, 97, 114, 119, 138, 144, 154, 157, 166, 174, 186, 192, 205, 212, 228, 234, 242, 242, 253, 257, 265, 282, 291, 300, 305, 307, 312, 317, 326, 331, 332, 336, 348, 353, 358, 361, 370, 371, 373, 378, 385, 393, 394, 403, 408, 409, 416, 419, 420, 426, 429, 432, 446, 446, 453, 457, 461, 478, 481, 482, 490, 491, 502, 512, 515, 516, 524, 537, 548, 558, 574, 576, 579, 593, 595, 606, 607, 654, 676, 713, 723], "ζ = 1/2*": [48, 57, 104, 111, 121, 126, 133, 146, 149, 153, 165, 168, 177, 188, 200, 206, 212, 222, 227, 241, 246, 257, 258, 268, 286, 291, 298, 301, 305, 317, 321, 326, 331, 333, 341, 349, 350, 358, 368, 372, 378, 384, 387, 388, 392, 398, 403, 405, 409, 411, 421, 424, 425, 427, 436, 441, 450, 455, 458, 469, 477, 482, 487, 489, 493, 500, 511, 515, 524, 526, 530, 545, 568, 575, 583, 585, 591, 596, 616, 618, 656, 675, 709, 720], "ζ = 1": [80, 101, 109, 116, 121, 131, 131, 147, 162, 166, 174, 181, 191, 198, 204, 214, 215, 224, 235, 238, 246, 265, 266, 267, 275, 285, 296, 298, 307, 314, 320, 323, 331, 339, 344, 350, 355, 357, 361, 372, 379, 383, 392, 395, 400, 404, 405, 407, 412, 413, 419, 420, 421, 426, 435, 443, 453, 455, 464, 466, 475, 483, 491, 497, 500, 503, 509, 520, 525, 526, 536, 548, 567, 570, 585, 588, 589, 604, 631, 636, 658, 670, 706, 716]}, "(0, 0, ζ)": {"ζ = 0": [0, 0, 0, 96, 97, 114, 119, 138, 144, 154, 157, 166, 174, 186, 192, 205, 212, 228, 234, 242, 242, 253, 257, 265, 282, 291, 300, 305, 307, 312, 317, 326, 331, 332, 336, 348, 353, 358, 361, 370, 371, 373, 378, 385, 393, 394, 403, 408, 409, 416, 419, 420, 426, 429, 432, 446, 446, 453, 457, 461, 478, 481, 482, 490, 491, 502, 512, 515, 516, 524, 537, 548, 558, 574, 576, 579, 593, 595, 606, 607, 654, 676, 713, 723], "ζ = 1/4*": [29, 30, 63, 83, 84, 114, 118, 144, 150, 154, 159, 163, 168, 177, 189, 201, 218, 226, 236, 242, 244, 249, 260, 266, 284, 291, 299, 303, 309, 312, 320, 328, 330, 338, 339, 350, 351, 358, 361, 370, 373, 375, 382, 386, 393, 394, 402, 406, 406, 418, 418, 419, 426, 429, 438, 442, 442, 454, 461, 462, 475, 476, 487, 489, 492, 501, 514, 514, 519, 526, 537, 547, 562, 574, 578, 580, 593, 594, 605, 606, 658, 676, 715, 722], "ζ = 1/2": [58, 58, 59, 59, 115, 115, 120, 120, 149, 149, 160, 160, 175, 175, 191, 191, 224, 224, 239, 239, 246, 246, 264, 264, 290, 290, 296, 296, 312, 312, 325, 325, 334, 334, 349, 349, 353, 353, 367, 367, 375, 375, 388, 388, 393, 393, 400, 400, 412, 412, 419, 419, 429, 429, 435, 435, 454, 454, 462, 462, 472, 472, 488, 488, 499, 499, 514, 514, 526, 526, 542, 542, 569, 569, 582, 582, 593, 593, 605, 605, 670, 670, 718, 718]}}, "density_of_states": {"bin_width_cm-1": 40, "percent_of_modes": [0, 1, 4, 6, 6, 6, 5, 7, 9, 10, 11, 7, 8, 5, 7, 3, 2, 2, 0]}, "mean_frequency_cm-1": 375, "mean_frequency_by_element_cm-1": {"Li": 428, "Fe": 255, "Sn": 198, "O": 429}, "debye_temperature_of_the_mean_frequency_K": 720, "widest_gap_cm-1": 28, "branch_groups": [{"branches": 80, "range_cm-1": [0, 636], "kinetic_energy_percent": {"O": 57, "Fe": 22, "Li": 13}}, {"branches": 2, "range_cm-1": [654, 677], "kinetic_energy_percent": {"O": 87}}, {"branches": 2, "range_cm-1": [705, 723], "kinetic_energy_percent": {"Li": 60, "O": 39}}], "zero_point_energy_meV_per_atom": 69.8, "vibrational_free_energy_meV_per_atom": {"50 K": 70, "100 K": 69, "200 K": 62, "298 K": 49, "600 K": -28, "1000 K": -185}, "vibrational_entropy_J_per_K_mol_atoms": {"50 K": 0.6, "100 K": 3.0, "200 K": 9.8, "298 K": 16.5, "600 K": 31.4, "1000 K": 43.5}, "isochoric_heat_capacity_J_per_K_mol_atoms": {"50 K": 1.6, "100 K": 5.9, "200 K": 14.3, "298 K": 18.8, "600 K": 23.1, "1000 K": 24.2}, "isochoric_specific_heat_at_298_K_J_per_g_K": 0.614, "mean_on_site_force_constant_N_per_m": {"Li": 82, "Fe": 270, "Sn": 364, "O": 191}, "rms_displacement_along_one_axis_at_298_K_Å": {"Li": 0.102, "Fe": 0.069, "Sn": 0.06, "O": 0.075}, "rms_displacement_along_one_axis_at_0_K_Å": {"Li": 0.08, "Fe": 0.039, "Sn": 0.031, "O": 0.054}, "rms_displacement_by_axis_at_298_K_Å": {"Li": {"a": 0.107, "b": 0.102, "c": 0.099}, "Fe": {"a": 0.068, "b": 0.067, "c": 0.072}, "Sn": {"a": 0.064, "b": 0.061, "c": 0.056}, "O": {"a": 0.076, "b": 0.074, "c": 0.075}}}, "ground_state": {"method": "r²SCAN+U", "program": "dft", "energy_above_hull_meV_per_atom": 44, "magnetic_order": "ferrimagnetic", "kind_of_order_is_decided_in_this_method": false}, "notes_on_the_results": {"notes": ["With so small a gap the electrons are smeared by 0.15 eV, as a metal's are, which can put some of them across it.", "The band gap in r²SCAN+U is too small for Born charges, so the LO–TO splitting is left out near Γ, and the top of each band of modes may be too low. So may the highest frequency, and any gap between the bands may be too wide or not be real.", "The zone's boundary is listed only where a wave doubles the cell. The softest mode there has 41% of its kinetic energy on Fe, 28% on Sn and 28% on O, and moves the atoms mostly along a.", "The remaining notes are on the crystal's structure and ground state.", "The crystal's relaxation began in space group P6_3mc with 28 atoms in the primitive cell, and didn't keep that symmetry.", "Learned potentials relaxed some other structures of this formula and put them higher, and DFT didn't calculate them, so one may still be lower.", "The magnetic order is undecided, since the runs disagree on how the lowest states rank.", "Against the structure on which the magnetic orders were first compared, the lowest one's relaxation strains the crystal by up to 1.3% and shifts atoms by up to 0.11 Å."]}, "run_times": {"this_property": ["r²SCAN+U single point, 379 runs (spin-polarised): from 49 s (28 atoms, 128 k-points) to 7.7 min (56 atoms, 64 k-points) on 16 vCPUs (Intel Xeon), summing to 17 h.", "phonopy, phonon spectrum and thermal properties from given force constants (28 atoms): 3 s on 4 vCPUs (AMD EPYC).", "phonopy, phonon density of states from given force constants (28 atoms): 2 s on 4 vCPUs (AMD EPYC).", "phonopy, phonon dispersion from given force constants (28 atoms): 1 s on 4 vCPUs (AMD EPYC).", "Together these used 266 vCPU-hours."]}}